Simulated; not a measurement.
{"step": "RuCl2* → RuCl* + Cl*", "face": "Ru(0001)", "about": "Part of a network of reactions for the thermal atomic layer deposition of Ru on itself. The slab was cut from the crystal at rev-vdW-DF2's lattice (a = 2.711, c = 4.276 Å), and is 6.4 Å thick, with its lowest 50% of atoms held. In rev-vdW-DF2's tests of this slab with Cl, CO and an adatom, a finer k-mesh than the energies' moved an energy of adsorption by up to 0.01 eV (0.5%), a wider cell (where the site was the same) by 0.01 eV (0.6%), and more held layers by 0.07 eV (3.3%), where the percentages are of those energies' mean size.", "method": "Plane-wave PAW DFT in our DFT code. rev-vdW-DF2 made the structures and vibrations, from starts that learned potentials proposed, and r²SCAN+rVV10, optB88-vdW and RPBE are single points on those structures. optB88-vdW is close kin to rev-vdW-DF2, so their agreement shows little, and RPBE has no dispersion, so it binds large fragments too weakly. A star marks what is adsorbed. Each fragment is alone in its cell on a clean face, where a film that grows is crowded and rough. Energies are electronic, with no zero-point energy unless they say so. The slab is Ru64, with its lowest 32 atoms held, in a cell of 1.02 nm² by 22.5 Å, with a dipole correction. Its k-mesh is 2×2 shifted for structures and 3×3 shifted for energies, which are extrapolated from a Gaussian smearing of 0.2 eV. Each energy had a search for lower electronic states. rev-vdW-DF2's also tested for a magnet, and the other methods have spin only where it found one. Wavenumbers are with the slab held still, so by the reduced mass the stretch of a bond to one of its atoms is too low, by up to about half where that atom is much the lighter. Reactants and products are each at their lowest found, and apart, from runs that aren't among those timed here. Atoms count as bonded within 1.22 times the sum of their covalent radii plus 0.1 Å, and hollows of different stacking aren't told apart.", "search": "The learned potential PET-MAD began 18 scans and 40 guesses with the bonds half made, and refined the lowest, which it also tried at 24 other places. Another learned potential climbed from 32 copies of the lowest tops. DFT tried 4 of the lowest paths, and a lower one may exist. Moves between sites and conformers are taken to be faster than the step. One calculator jumped between all these structures, which is the likely cause of any warning on its trajectory's energy.", "known_errors": ["Against 15 barriers of small molecules on Ru, Rh, Ir and NiAl, derived from measurements (three are those of functionals that match molecular beams, one of them RPBE), the mean absolute error was 0.41 eV (46% of the mean size) in rev-vdW-DF2, 0.50 (55%) in r²SCAN+rVV10, 0.35 (39%) in optB88-vdW and 0.16 (18%) in RPBE. On average rev-vdW-DF2 put the 7 from the gas 0.56 eV (77%) too low, the 5 splittings on the surface 0.29 eV (31%) too low and the 3 recombinations 0.28 eV (22%) too high. In rev-vdW-DF2, 29 differences between them of over 0.2 eV (0.87 on average) were 58% off, and 86% had the right sign. So rev-vdW-DF2 missed our pass mark (0.2 eV and 25%, with differences under 50% off and 85% right in sign). RPBE met it. Trends between faces are barely tested. No measured case had a halogen, a precursor or a large ligand, or was on Mo or a silicide.", "In all 26 whole reactions that were checked against tabulated enthalpies (of metal halides, carbonyls and RuO₄), all four methods put the way from the gaseous precursor to the film too far uphill, by a mean 1.6 to 1.9 eV a molecule (47% to 57% of the mean size). Their spread doesn't show this error, and how it's shared among the steps is unknown.", "A random 162 steps were searched again on PET-MAD alone, about three times as hard and from another seed. In rev-vdW-DF2 its top was over 0.1 eV lower (about 14% of a typical barrier) in 24, and that much higher in 11. Only 10 of the lower ones were converged saddles that lead to the products, and those were at most 0.5 eV lower.", "As a test of the program alone, VASP made r²SCAN+rVV10 single points on the same structures for 1099 steps of smaller fragments without spin. Its barriers differed from our DFT code's by a mean 0.004 eV (0.6% of their mean size), and by at most 0.03."], "outcome": "The top is a saddle that was converged on DFT's forces, with a negative curvature along its mode. DFT relaxations from its two sides gave the structures before and after it. Those could stop at 0.05 eV/Å, so either may be a shelf and no true minimum.", "top_above_the_reactants_eV": {"rev-vdW-DF2": 0.3, "r²SCAN+rVV10": 0.32, "optB88-vdW": 0.33, "RPBE": 0.38, "range": "0.08 eV, 24% of their mean size (0.03 eV without RPBE)"}, "reaction_energy_eV": {"rev-vdW-DF2": -0.32, "r²SCAN+rVV10": -0.29, "optB88-vdW": -0.29, "RPBE": -0.48, "range": "0.19 eV, 55% of their mean size (0.03 eV without RPBE)", "signs": "agree"}, "rates": {"about": "By transition-state theory, at kT/h over the highest in free energy of the top and the two sides, with no tunnelling, diffusion or count of equivalent paths. Where two fragments meet, a constant is per site, and is to be multiplied by both coverages. The adsorbate's atoms vibrate harmonically on a rigid slab, with imaginary modes and those under 50 cm⁻¹ raised to that, which understates the entropy of what is loosely bound.", "°C": [200, 300, 400], "forward": {"rev-vdW-DF2_zero_point_change_to_the_top_eV": -0.01, "rev-vdW-DF2_prefactor_over_the_top_at_300_°C_per_s": "3.5e+12", "log10_rate_constant_per_s": {"rev-vdW-DF2": [9.5, 10.0, 10.4], "r²SCAN+rVV10": [9.3, 9.9, 10.3], "optB88-vdW": [9.2, 9.8, 10.2], "RPBE": [8.6, 9.3, 9.8], "range": [0.9, 0.7, 0.6], "range_without_RPBE": [0.3, 0.2, 0.2]}}, "backward": {"rev-vdW-DF2_zero_point_change_to_the_top_eV": -0.01, "rev-vdW-DF2_prefactor_over_the_top_at_300_°C_per_s": "2.0e+12", "log10_rate_constant_per_s": {"rev-vdW-DF2": [5.8, 7.0, 7.8], "r²SCAN+rVV10": [5.9, 7.0, 7.8], "optB88-vdW": [5.8, 7.0, 7.8], "RPBE": [3.2, 4.8, 5.9], "range": [2.7, 2.2, 1.9], "range_without_RPBE": [0.1, 0.0, 0.0]}}}, "in_rev-vdW-DF2": {"apart": {"RuCl2*": "Ru to 4 Ru; Cl to 1 Ru (×2)", "RuCl*": "Ru to 3 Ru", "Cl*": "Cl to 3 Ru"}, "along_the_path": {"before": {"eV_against_the_top_on_the_structures_mesh": -0.33, "parting_Ru1–Cl3_Å": 2.31, "bonded": "Ru to 4 Ru; Cl to 1 Ru (×2)"}, "top": {"eV_against_the_top_on_the_structures_mesh": 0.0, "parting_Ru1–Cl3_Å": 3.02, "bonded": "Ru to 4 Ru; Cl to 1 Ru; Cl to 3 Ru"}, "after": {"eV_against_the_top_on_the_structures_mesh": -0.04, "parting_Ru1–Cl3_Å": 3.48, "bonded": "Ru to 4 Ru; Cl to 1 Ru; Cl to 3 Ru"}}, "at_the_top": {"bonds_to_the_slab_Å": {"Ru1–Ru(s)": [2.31, 2.34, 2.83, 2.97], "Cl2–Ru(s)": [2.5], "Cl3–Ru(s)": [2.41, 2.48, 2.74]}, "own_bonds_Å": {"Ru1–Cl2": 2.34}, "bader_charge_e": -0.67, "bader_charges_e": {"Ru1": 0.24, "Cl2": -0.46, "Cl3": -0.45}, "work_function_eV": {"clean": 5.3, "with_it": 5.1}, "d_band_centre_of_the_bonded_atoms_when_clean_eV": -1.46, "largest_move_of_a_slab_atom_Å": 0.2, "wavenumbers_cm-1": "89i 67 71 132 135 149 196 237 278", "structure_Å": "Ru1 0.00 0.00 1.76; Cl2 -1.88 1.12 2.59; Cl3 1.70 -2.49 2.02; Ru(s) -0.89 -1.23 0.02; Ru(s) -2.12 1.26 0.11; Ru(s) 1.99 -1.09 0.07; Ru(s) 0.67 1.43 0.04; Ru(s) 0.60 -3.47 0.01; Ru(s) 3.31 -3.44 0.02"}}, "run_times": ["a search for a fragment's poses with the learned potential PET-MAD (67 atoms): 136 s on 16 vCPUs (AMD EPYC).", "a search for a step's saddles with the learned potential PET-MAD (67 atoms): 476 s on 16 vCPUs (AMD EPYC).", "rev-vdW-DF2 search for a saddle and its ends in our DFT code, with the learned potential PET-MAD choosing the steps, 2 runs (67 atoms): 478 to 633 s each on 16 vCPUs (AMD EPYC).", "rev-vdW-DF2 relaxation of a slab in our DFT code (64 atoms): 29 s on 16 vCPUs (AMD EPYC).", "rev-vdW-DF2 single point on a slab in our DFT code, with a search for lower electronic states, 3 runs (64 to 67 atoms): 16 to 310 s each on 16 vCPUs (AMD EPYC).", "r²SCAN+rVV10 single point on a slab in our DFT code, with a search for lower electronic states, 2 runs (64 to 67 atoms): 130 to 155 s each on 16 vCPUs (AMD EPYC).", "optB88-vdW single point on a slab in our DFT code, with a search for lower electronic states, 2 runs (64 to 67 atoms): 32 to 44 s each on 16 vCPUs (AMD EPYC).", "RPBE single point on a slab in our DFT code, with a search for lower electronic states, 2 runs (64 to 67 atoms): 24 to 42 s each on 16 vCPUs (AMD EPYC).", "searches for saddles and their ends with a learned potential, and not DFT (67 atoms): 12 s on one shared H100.", "rev-vdW-DF2 force constants of an adsorbate by finite differences in our DFT code (67 atoms): 251 s on 16 vCPUs (AMD EPYC)."]}